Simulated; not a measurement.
{"formula": "Ba3W2O9", "space_group": "R-3m", "property": "electric field gradients and quadrupole couplings", "method": {"name": "r²SCAN", "program": "dft", "known_error": "In our tests on 74 crystals, 83 quadrupole couplings of various elements lay typically 10% from the measured ones, and within 25% four times in five, though small ones can be far off."}, "notes": ["The gradients are for atoms at rest. Vzz is the tensor's principal value of largest size. A coupling is the size of eQVzz/h, for the isotope's tabulated quadrupole moment Q (Stone, IAEA, INDC(NDS)-0833, 2021). A site's number counts its element's sites in the structure's order.", "Spin–orbit coupling is left out, which can move the gradients at and beside W. In our tests it moved some heavy elements' by next to nothing, and Bi's in Bi₂Se₃ by over half.", "We haven't compared a gradient at W with measurement, so the known error doesn't cover it.", "The remaining notes are on the crystal's structure and ground state.", "In a wide-gap oxide of Ti, V, Nb, Ta, Mo or W, the gap in r²SCAN is typically 0 to 15% below the measured edge of absorption, by our tests."], "values": {"sites": {"Ba1": {"Vzz_1e21_V_per_m2": -2.19, "asymmetry": 0.0, "isotope": "137Ba", "quadrupole_coupling_size_MHz": 12.5, "highest_NQR_line_MHz": 6.26}, "Ba2": {"Vzz_1e21_V_per_m2": -0.138, "asymmetry": 0.0, "isotope": "137Ba", "quadrupole_coupling_size_MHz": 0.788, "highest_NQR_line_MHz": 0.394}, "W": {"Vzz_1e21_V_per_m2": 12.7, "asymmetry": 0.0}, "O1": {"Vzz_1e21_V_per_m2": 5.12, "asymmetry": 0.16, "Vzz_axis": "at 16° to its shortest bond (to W)", "isotope": "17O", "quadrupole_coupling_size_MHz": 3.17, "highest_NQR_line_MHz": 0.946}, "O2": {"Vzz_1e21_V_per_m2": -1.34, "asymmetry": 0.3, "Vzz_axis": "at 47° to its shortest bond (to W)", "isotope": "17O", "quadrupole_coupling_size_MHz": 0.832, "highest_NQR_line_MHz": 0.245}}}, "structure": {"cell": {"a": 5.742, "c": 20.9}, "sites": [["Ba", "3a", 0, 0, 0], ["Ba", "6c", 0, 0, 0.2122], ["W", "6c", 0, 0, 0.3944], ["O", "9e", 0.5, 0, 0], ["O", "18h", 0.1584, 0.8416, 0.5624]], "relaxed_in": "r²SCAN", "starting_structure": "a calculated one from the Open Quantum Materials Database"}, "ground_state": {"method": "r²SCAN", "program": "dft", "energy_above_hull_meV_per_atom": 0, "magnetic_order": "none"}, "notes_on_the_results": {"notes": ["By Löwdin's projections, O1's p orbital along the axis of Vzz holds 1.61 electrons, and the two across it 1.71 each on average; O2's p orbital along the axis of Vzz holds 1.63 electrons, and the two across it 1.60 each on average. These counts move charge from anions to cations, so they compare only between sites with like neighbours, and to about 0.03 electron. In our tests an imbalance of under 0.2 electron followed the gradient poorly."]}, "run_times": {"this_property": ["r²SCAN single point with electric field gradients (14 atoms, 196 k-points): 9 s on 4 vCPUs (AMD EPYC).", "r²SCAN single point (14 atoms, 196 k-points): 11 s on 4 vCPUs (AMD EPYC).", "Together these used 80 vCPU-seconds."]}}